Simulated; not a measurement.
{"formula": "PdCl2", "space_group": "R-3", "property": "band gap", "method": {"name": "HSE06, without phonons or spin–orbit coupling, but for the values that name the coupling", "program": "dft", "known_error": ""}, "notes": ["If this gap lies between the filled and the empty d levels of Pd, excitations within that shell can absorb light far below it.", "HSE06's band edges were sought on its k-mesh, at points where the ground state's bands lie at or near their edges, and where its own levels pointed to a narrower gap. So a place that symmetry doesn't fix is usually taken from those bands, and is only rough.", "Coordinates of k are in the reciprocal axes of the conventional cell.", "The remaining notes are on the crystal's structure and ground state.", "Another structure of this formula may hold other molecules, as an isomer does, and then isn't a form of the same compound."], "caution": "The crystal's structure or ground state is in some doubt; see the notes after the results.", "values": {"band_gap_eV": 2.54, "gap_type": "indirect", "valence_top_at": "near k = (0.15, 0.59, 0.11)", "conduction_bottom_at": "zone-boundary point k = (0, 1, 0.5)", "least_direct_gap_eV": 2.63, "least_direct_gap_at": "zone-boundary point k = (0, 1, 0.5)", "band_gap_with_spin_orbit_eV": 2.5}, "structure": {"cell": {"a": 12.916, "c": 8.536}, "sites": [["Pd", "18f", 0.0582, 0.1669, 0.3392], ["Cl", "18f", 0.0507, 0.7768, 0.5017], ["Cl", "18f", 0.0586, 0.1677, 0.8169]], "relaxed_in": "r²SCAN+rVV10", "starting_structure": "a calculated one from the Materials Project"}, "ground_state": {"method": "r²SCAN+rVV10", "program": "dft", "energy_above_hull_meV_per_atom": 5, "band_gap_eV": 1.32, "magnetic_order": "none"}, "notes_on_the_results": {"notes": ["The gap with spin–orbit coupling is HSE06's, less the 0.04 eV that the coupling takes from the gap in r²SCAN on this structure.", "The remaining notes are on the crystal's structure and ground state.", "The crystal lies 5 meV per atom above another structure of this formula, one from the Materials Project in space group P2_1/c."]}, "run_times": {"this_property": ["HSE06 single point with band energies (18 atoms, 54 k-points, bands at 3 k-points): 40 s on 16 vCPUs (AMD EPYC).", "r²SCAN single point (18 atoms, 3×3×3 k-mesh): 12 s on 4 vCPUs (Intel Xeon).", "r²SCAN single point (18 atoms, 5×5×5 k-mesh): 4 s on 16 vCPUs (AMD EPYC).", "r²SCAN single point with band energies (18 atoms, 3×3×3 k-mesh, bands at 52 k-points): 8 s on 16 vCPUs (Intel Xeon).", "r²SCAN single point with band energies, 2 runs (18 atoms, 3×3×3 k-mesh): 16 s (bands at 7 k-points) and 26 s (bands at 22 k-points) on 4 vCPUs (Intel Xeon).", "r²SCAN+SOC single point with band energies (18 atoms, 3×3×3 k-mesh, with a search for the band edges over many further k-points): 8 s on 16 vCPUs (AMD EPYC).", "Together these used 20 vCPU-minutes.", "Of these, the runs added for a study of the band edges with spin–orbit coupling (methods run: r²SCAN, r²SCAN+SOC) used 8.9 vCPU-minutes.", "A calculation may also rest on runs that weren't added for it."]}}